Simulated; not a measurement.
{"formula": "Cd4TeSe3", "space_group": "P-43m", "property": "dielectric response", "method": {"name": "r²SCAN perturbation theory for the field, and r²SCAN+rVV10 finite displacements for the vibrations, at 0 K", "program": "dft", "known_error": "In our tests against measurements, in r²SCAN, electronic permittivities of main-group and closed-shell compounds were typically 4% too high (65 crystals), and static ones under 20 were 4% off (85, mostly measured at room temperature)."}, "notes": ["In our tests on crystals that have gaps under 1.5 eV and no Pb or Bi, the electronic permittivity was up to 40% off.", "The indices and the reflectance, at normal incidence, hold well below the gap and above the vibrations, and the polarisability is by Clausius and Mossotti's relation.", "Tensors have x along a and y in the plane of a and b, and a Born tensor is that of the atom at its site's listed position, with a row for each direction of the field.", "The listed frequencies are harmonic, at Γ and transverse, with each degenerate set given once. Stability away from Γ wasn't calculated.", "The static permittivity is for a cell that keeps its shape, so it leaves out any part from a piezoelectric strain.", "The values leave out spin–orbit coupling.", "The remaining notes are on the crystal's structure and ground state.", "Without spin–orbit coupling, a narrow gap in r²SCAN+rVV10 of a compound of Sb, Te, Hg or Tl can be too wide as well as too narrow.", "With spin–orbit coupling a gap in r²SCAN+rVV10 is usually too narrow, so it needn't be nearer the real one than the gap without."], "caution": "Some of these results are doubtful; see the notes after them.", "values": {"static_permittivity": 10.2, "electronic_permittivity": 6.86, "ionic_permittivity": 3.32, "refractive_index": 2.62, "principal_refractive_indices": [2.62, 2.62, 2.62], "birefringence": 0.0, "reflectance_below_the_gap": 0.2, "electronic_polarisability_Å3_per_formula_unit": 37.7, "static_permittivity_tensor": [[10.2, 0, 0], [0, 10.2, 0], [0, 0, 10.2]], "electronic_permittivity_tensor": [[6.86, 0, 0], [0, 6.86, 0], [0, 0, 6.86]], "born_charges_e": [{"site": "Cd", "mean": 2.24, "tensor": [[2.24, -0.03, -0.03], [-0.03, 2.24, -0.03], [-0.03, -0.03, 2.24]]}, {"site": "Te", "mean": -1.97}, {"site": "Se", "mean": -2.33, "tensor": [[-2.45, 0, 0], [0, -2.28, 0], [0, 0, -2.28]]}], "infrared_active_frequencies_cm-1": [37, 152, 166, 175], "permittivity_that_each_adds": [0.0, 1.42, 1.66, 0.24], "other_optical_frequencies_cm-1": [37, 137, 139, 179], "highest_polar_longitudinal_frequency_cm-1": 198}, "structure": {"cell": {"a": 6.206}, "sites": [["Cd", "4e", 0.2589, 0.2589, 0.2589], ["Te", "1a", 0, 0, 0], ["Se", "3c", 0, 0.5, 0.5]], "relaxed_in": "r²SCAN+rVV10", "starting_structure": "an ordered model of a disordered alloy, made by putting other elements into a structure from the Materials Project or the Crystallography Open Database and relaxing it with the learned potential PET-OMat"}, "ground_state": {"method": "r²SCAN+rVV10", "program": "dft", "energy_above_hull_meV_per_atom": 11, "magnetic_order": "none"}, "notes_on_the_results": {"notes": ["The least direct gap is only 0.93 eV in r²SCAN, whose gaps are usually too narrow, so the electronic permittivity and the figures that follow from it may be too large. In our tests r²SCAN's ε∞ was 7% above measurement in GaAs, but 29% in Cu₂O, whose band edge has d states.", "Of the 3.32 that the ions add to the mean permittivity, 1.66 comes from the vibration at 166 cm⁻¹ (kinetic energy 76% Se and 20% Cd) and 1.42 from that at 152 cm⁻¹ (56% Te and 37% Cd). The polar vibrations' mean frequency, weighted by what each adds and taken over inverse squares, is 160 cm⁻¹.", "The lowest optical vibration's kinetic energy is 72% Cd and 28% Se, and the highest one's 72% Se and 28% Cd."]}, "run_times": {"this_property": ["r²SCAN+rVV10 finite-difference Γ-point phonons with their ground state (8 atoms, 5×5×5 k-mesh): 31 s on 16 vCPUs (AMD EPYC).", "r²SCAN DFPT permittivity and Born charges with their ground state (8 atoms, 5×5×5 k-mesh, 7×7×7 k-mesh for the density and further k-points of its own for the field's response): 64 s on 16 vCPUs (AMD EPYC).", "Together these used 25 vCPU-minutes."]}}